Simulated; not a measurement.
{"formula": "BaGeIrO6", "space_group": "P312", "property": "piezoelectric response", "method": {"name": "r²SCAN, from the Berry phases and stresses of strained cells, the Born charges and the vibrations at Γ, at 0 K, with those charges from Berry phases, and with the electronic permittivity in HSE06, in its magnetic order and averaged over that order's domains", "program": "dft", "known_error": "In our tests of r²SCAN on three crystals like wurtzite, d₃₃ was 2 to 20% from the measured one, and a soft crystal's coefficients, or those whose electrons' and atoms' parts largely cancel, can be much further off; none of those tests was on a magnet."}, "notes": ["Perturbation theory here doesn't take r²SCAN with spin, so the electronic permittivity, on which k² and g rest in part, is HSE06's. In our tests HSE06's electronic permittivity was 5% below the measured one in MnO, and 7 to 25% below PBEsol+U's in four oxides.", "The coefficients are the independent ones of one structural domain, in Voigt's notation, with x along a and y in the plane of a and b. e is for a held strain, and d for a free crystal. Both change sign in the inverted crystal.", "The values leave out spin–orbit coupling.", "The remaining notes are on the crystal's structure and ground state.", "The magnetic orders were compared without spin–orbit coupling, which is strong on Ir, and can change which is lowest.", "r²SCAN can choose the wrong magnetic order, or give one to a crystal that really has none."], "caution": "The crystal's structure or ground state is in some doubt; see the notes after the results.", "structure": {"cell": {"a": 5.109, "c": 5.809}, "sites": [["Ba", "1a", 0, 0, 0], ["Ge", "1d", "1/3", "2/3", 0.5], ["Ir", "1f", "2/3", "1/3", 0.5], ["O", "6l", 0.0039, 0.3833, 0.6831]], "relaxed_in": "r²SCAN", "starting_structure": "a calculated one from the Alexandria database"}, "values": {"largest_longitudinal_e_C_per_m2": 0.31, "largest_longitudinal_d_pC_per_N": 3.0, "largest_shear_d_pC_per_N": 5.9, "size_of_hydrostatic_d_pC_per_N": 0.0, "largest_longitudinal_g_mV_m_per_N": 20.4, "largest_thickness_coupling_k2_percent": 0.3, "largest_shear_thickness_coupling_k2_percent": 1.3, "largest_clamped_film_e31f_C_per_m2": 0.48, "largest_harvesting_figure_GPa": 1.6, "e_C_per_m2": {"e14": -0.09, "e22": 0.31}, "d_pC_per_N": {"d14": 0.2, "d22": 3.0}, "elastic_constants_GPa": {"C11": 213, "C12": 106, "C13": 59.4, "C33": 129, "C44": 36.5, "C15": -17.4}}, "ground_state": {"method": "r²SCAN", "program": "dft", "energy_above_hull_meV_per_atom": 22, "magnetic_order": "antiferromagnetic", "kind_of_order_is_decided_in_this_method": false}, "notes_on_the_results": {"notes": ["The longitudinal e is largest in size along the lattice's [1 −1 0], at +0.31 C/m². Of that, +0.13 comes from the electrons with the atoms held, and +0.18 from the atoms' shifts, to which the vibration at 288 cm⁻¹ (64% Ge and 30% O, by kinetic energy) gives +0.57.", "A plate's most nearly longitudinal thickness vibration has a coupling k² of up to 0.3%, with the plate's normal along the lattice's [1 −1 0]. Along it, the static permittivity with the cell held is 16.3, and the stiffness against stretching is 213 GPa. A shear thickness vibration's k² is up to 1.3%, with the normal along a. Its motion is along (x, y, z) = (0.00, 1.00, 0.00), with an e of 0.31 C/m² in size and a stiffness at zero field of 53.5 GPa. The static permittivity along that normal is 16.3.", "In a film that its substrate holds in the plane, the transverse coefficient e₃₁,f, which is the charge on its faces for a stretch in the plane, is up to 0.48 C/m² in size, with the film's normal along the lattice's [1 −1 0]. With that normal, e₃₁,f is −0.48 C/m² for a stretch along (x, y, z) = (0.49, 0.85, 0.17), against −0.08 for one across that. Of the −0.48, −0.21 comes from the electrons with the atoms held, and −0.27 from the atoms' shifts, to which the vibration at 288 cm⁻¹ (64% Ge and 30% O, by kinetic energy) gives −0.84. The harvesting figure e₃₁,f²/ε is up to 1.6 GPa, with the normal along the lattice's [1 −1 0], where the film's relative permittivity is 16.3.", "In size, the largest longitudinal d is 3.0 pC/N, along the lattice's [1 −1 0]. The largest voltage coefficient g of a plate with electrodes on its faces, which is d over the free crystal's permittivity, both along its normal, is 20.4 mV m/N, along the lattice's [1 −1 0]. The largest shear coefficient of any cut is 5.9 pC/N in size, with the field along a, and the shear in a plane that contains the field. The crystal isn't polar, so an equal pressure on all sides gives no polarisation.", "For comparison, the crystal was relaxed again and calculated wholly in PBEsol, with a U of 2.5 eV on Ir. Its volume there is 0.9% smaller. Its gap on the k-mesh is then 0.33 eV. That gives a largest longitudinal e of 0.32 C/m² and d of 3.5 pC/N. That relaxation, and any run in PBEsol with phonons or Berry phases, count in this record's times, but not in its values.", "The remaining notes are on the crystal's structure and ground state.", "The magnetic order is undecided, since the states that were compared may fill their orbitals differently.", "Without a U, the gap in r²SCAN of a compound with moments on an open d shell can be several times too narrow."]}, "run_times": {"this_property": ["r²SCAN finite-difference Γ-point phonons with their ground state (18 atoms, 150 k-points, spin-polarised): 16 min on 16 vCPUs (Intel Xeon).", "r²SCAN single point with Berry-phase polarisation, 37 runs (18 atoms, spin-polarised): from 17 s (360 k-points) to 2.0 min (280 k-points) on 16 vCPUs, summing to 43 min.", "HSE06 single point (18 atoms, 36 k-points, spin-polarised): 69 s on 16 vCPUs (Intel Xeon).", "HSE06 DFPT permittivity and Born charges with their ground state (18 atoms, 36 k-points, further k-points of its own for the field's response, spin-polarised): 9.6 min on 32 vCPUs (Intel Xeon).", "PBEsol+U single point, 12 runs (18 atoms, spin-polarised): from 10 s (24 k-points, light settings) to 31 s (36 k-points) on 4 vCPUs (AMD EPYC), summing to 4.0 min.", "PBEsol+U single point, 2 runs (18 atoms, spin-polarised): 17 s (150 k-points) and 21 s (192 k-points) on 16 vCPUs (AMD EPYC).", "PBEsol+U search for the lowest filling of the orbitals, 2 runs (18 atoms, 12 k-points, spin-polarised, light settings): 7 to 13 s each on 4 vCPUs (AMD EPYC).", "PBEsol+U relaxation (18 atoms, 72 k-points, spin-polarised, 6 steps): 32 s on 16 vCPUs (AMD EPYC).", "PBEsol+U single point with band energies, 3 runs (18 atoms, 150 k-points, spin-polarised): from 22 s (bands at 19 k-points) to 58 s (bands at 176 k-points) on 16 vCPUs (AMD EPYC), summing to 1.8 min.", "PBEsol+U DFPT Γ-point phonons, permittivity and Born charges with their ground state (18 atoms, 150 k-points, further k-points of its own for the field's response, spin-polarised): 7.6 min on 16 vCPUs (Intel Xeon).", "PBEsol+U single point with Berry-phase polarisation, 9 runs (18 atoms, 360 k-points, spin-polarised): 14 to 57 s each on 16 vCPUs, summing to 4.3 min.", "Together these used 25 vCPU-hours."]}}